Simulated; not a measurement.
{"formula": "BaAl4O7", "space_group": "Pnma", "property": "point defect", "of": {"defect": "interstitial Ba"}, "method": {"name": "HSE06 supercell at one k-point, with the atoms held where r²SCAN left them after a search in PBEsol, and corrected for its size", "program": "VASP 6.6.1, with our DFT code for the band gap and the permittivities, and pydefect 0.10.1 for the correction", "known_error": "This sort of defect wasn't checked systematically, but donors' levels deeper than 0.1 eV were 0.3 eV from measured ones on average, and anion vacancies' 0.5 eV."}, "notes": ["Charges from +2 to 0 were calculated, in a supercell of 96 atoms whose images lie 9.8 Å apart. There, at one mean-value k-point, away from Γ, VASP relaxed eight defect structures with PBEsol, and then, with r²SCAN, the best at each charge that the defect held. A relaxation stops, often at its first step in the second functional, once it is predicted to gain under 4 meV more in the first or 8 meV in the second, and that gain is counted. One that runs out of steps may have up to 50 meV left. The size correction (after Kumagai and Oba) uses a static permittivity of 8.6 to 16.8 by axis.", "Only its likeliest places were calculated, so a lower one may have been missed. Only the nearest neighbours are listed, so longer bonds may be left out.", "The remaining notes are on the crystal's structure and ground state.", "The gap in r²SCAN is typically 20 to 30% too narrow, by our tests."], "caution": "Some of these results are doubtful; see the notes after them.", "structure": {"cell": {"a": 10.264, "b": 12.891, "c": 4.898}, "sites": [["Ba", "4c", 0.1664, 0.25, 0.2266], ["Al", "8d", 0.0922, 0.6319, 0.2937], ["Al", "8d", 0.1569, 0.0016, 0.7997], ["O", "4c", 0.3384, 0.25, 0.7082], ["O", "8d", 0.0693, 0.1162, 0.8024], ["O", "8d", 0.1097, 0.6134, 0.6454], ["O", "8d", 0.1899, 0.5312, 0.1453]], "relaxed_in": "r²SCAN", "starting_structure": "a calculated one from the Materials Project"}, "values": {"host_band_gap_eV": 6.03, "stable_charges": [2, 1, 0], "further_charges_may_be_stable": true, "transition_levels": [{"charges": "+2/+1", "above_valence_band_eV": 5.14, "below_conduction_band_eV": 0.89}, {"charges": "+1/0", "above_valence_band_eV": null, "below_conduction_band_eV": null}]}, "ground_state": {"method": "r²SCAN", "program": "our DFT code", "energy_above_hull_meV_per_atom": 40, "magnetic_order": "none"}, "notes_on_the_results": {"notes": ["VASP then ran HSE06 on three of the defect's structures and on the perfect cell, with the atoms held. Those are the states that were stable in r²SCAN or might become so, and the hybrid hasn't tested any other charge. The valence-band top is the perfect cell's highest level, moved by r²SCAN's step from its k-point to the true top, and the gap of 6.0 eV is HSE06's by our DFT code.", "As the Fermi level rises through the gap, the defect's charge goes from +2 to +1, then 0. (+2/+1) lies 5.14 eV above the valence-band top and 0.89 eV below the conduction-band bottom. (+1/0) isn't settled: at a charge of 0, a further electron may well be held like the one before it, but this method can't show by how much. It isn't known whether the defect can turn negative.", "Counting from the valence-band top, the study from r²SCAN's energies, in the same gap, has (+2/+1) at 5.16 eV; (+1/0) not settled.", "At a charge of +2, it has 4 O at 2.43 to 2.91 Å, and one Ba atom has moved 1.5 Å away from it. At a charge of +1, with one unpaired electron and 93% of the atoms' spin on three Ba, it has 6 O at 2.45 to 2.98 Å, and one Ba atom has moved 1.1 Å away from it.", "At a charge of +2 and 0 at least one starting structure didn't settle, or rearranged the whole cell, and is left out.", "These further numbers aren't settled. By HSE06's own states, at +2, +1 and 0, (+1/0) lies 0.41 eV inside the conduction band.", "HSE06 often makes so wide a gap too narrow, by a few tenths of an eV or, in the widest, by over 2 eV, so levels may lie further from one edge or both than is given, and one just inside the true gap may be missed.", "The remaining notes are on the crystal's structure and ground state.", "The crystal's relaxation began in space group Pmc2_1 with 48 atoms in the primitive cell, and ended within 0.03 Å of the higher symmetry of space group Pnma.", "Another structure of this formula, one built by analogy with a form of SrAl₄O₇, in space group C2/c, lies 24 meV per atom below the crystal."]}, "run_times": {"this_property": ["Our DFT code, r²SCAN single point (48 atoms, 16 k-points): 42 s on 4 vCPUs (Intel Xeon).", "Our DFT code, r²SCAN single point (48 atoms, 72 k-points): 41 s on 16 vCPUs (Intel Xeon).", "Our DFT code, HSE06 single point with band energies (48 atoms, 8 k-points, bands at 1 k-point): 91 s on 32 vCPUs (AMD EPYC).", "Our DFT code, r²SCAN single point with band energies (48 atoms, 32 k-points, bands at 4 k-points): 15 s on 16 vCPUs (AMD EPYC).", "Our DFT code, r²SCAN DFPT Γ-point phonons, permittivity and Born charges with their ground state (48 atoms, 16 k-points, further k-points of its own for the field's response): 4.8 min on 16 vCPUs (Intel Xeon).", "pydefect, finite-size charge corrections, 9 runs: 2 to 3 s each on 4 vCPUs, summing to 19 s.", "Its runs, timed or not, include those on the perfect crystal, and the semilocal search for the defect's structures."]}}